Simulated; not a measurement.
{"formula": "Ca3Pd2Ag2", "space_group": "Cmmm", "property": "electric field gradients and quadrupole couplings", "method": {"name": "r²SCAN", "program": "our DFT code", "known_error": "In our tests on 74 crystals, 83 quadrupole couplings of various elements lay typically 10% from the measured ones, and within 25% four times in five, though small ones can be far off."}, "notes": ["The gradients are for atoms at rest. Vzz is the tensor's principal value of largest size. A coupling is the size of eQVzz/h, for the isotope's tabulated quadrupole moment Q (Stone, IAEA, INDC(NDS)-0833, 2021). A site's number counts its element's sites in the structure's order.", "The gradient at Pd is what is left of large parts that cancel. In our repeats of gradients over 0.3 × 10²¹ V/m² that passed our other checks, our DFT code's and VASP's sizes differed by over a quarter at 3 of 36 sites of Pd and 12 of 55 of Pt."], "caution": "Some of these results are doubtful; see the notes after them.", "structure": {"cell": {"a": 4.075, "b": 20.718, "c": 3.848}, "sites": [["Ca", "2a", 0, 0, 0], ["Ca", "4i", 0, 0.173, 0], ["Pd", "4j", 0, 0.2938, 0.5], ["Ag", "4j", 0, 0.4266, 0.5]], "relaxed_in": "r²SCAN", "starting_structure": "a calculated one from the Alexandria database"}, "values": {"sites": {"Ca1": {"Vzz_1e21_V_per_m2": 2.77, "asymmetry": 0.01, "Vzz_axis": "along b", "isotope": "43Ca", "quadrupole_coupling_size_MHz": 2.73, "highest_NQR_line_MHz": 0.586}, "Ca2": {"Vzz_1e21_V_per_m2": 2.36, "asymmetry": 0.64, "Vzz_axis": "along b", "isotope": "43Ca", "quadrupole_coupling_size_MHz": 2.33, "highest_NQR_line_MHz": 0.477}, "Pd": {"Vzz_1e21_V_per_m2": 9.26, "asymmetry": 0.74, "isotope": "105Pd", "quadrupole_coupling_size_MHz": 148, "highest_NQR_line_MHz": 40.8}, "Ag": {"Vzz_1e21_V_per_m2": -9.89, "asymmetry": 0.06}}}, "ground_state": {"method": "r²SCAN", "program": "our DFT code", "energy_above_hull_meV_per_atom": 71, "magnetic_order": "none"}, "notes_on_the_results": {"notes": ["At Pd and Ag, a coarser mesh of k-points may change the gradient by up to a quarter, or by 0.04 × 10²¹ V/m² where it is small."]}, "run_times": {"this_property": ["Our DFT code, r²SCAN single point with electric field gradients, 2 runs (7 atoms): 11 s (1,152 k-points) and 19 s (2,520 k-points) on 16 vCPUs (AMD EPYC)."]}}